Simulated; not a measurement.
{"formula": "RaCoOsO6", "space_group": "P312", "property": "refractive index and optical absorption", "method": {"name": "r²SCAN+U by independent particles, moved to HSE06's gap, without excitons, local fields, phonons or spin–orbit coupling", "program": "dft", "known_error": "In our test on pyrite, in which so large a shift was set by d levels, this method put the edge of absorption over 1 eV too high."}, "notes": ["Spin–orbit coupling, which is left out, may change the gap and this spectrum.", "The onsets share the error of HSE06's gap. In our one test on a magnet of a 4d or 5d metal HSE06's gap was about 2 eV wider than the measured one, and in 44 magnetic insulators of 3d metals it missed by 0.7 eV on average.", "The remaining notes are on the crystal's structure and ground state.", "Nearly all the compounds of Ra from which the hull is built are copies of like elements' compounds, so a missing competing phase is likelier than usual.", "With spin–orbit coupling a gap in r²SCAN+U is usually too narrow, so it needn't be nearer the real one than the gap without.", "The magnetic orders were compared without spin–orbit coupling, which is strong on Os, and can change which is lowest.", "r²SCAN+U can choose the wrong magnetic order, or give one to a crystal that really has none."], "caution": "Some of these results are doubtful; see the notes after them.", "structure": {"cell": {"a": 5.101, "c": 5.827}, "sites": [["Ra", "1a", 0, 0, 0], ["Co", "1d", "1/3", "2/3", 0.5], ["Os", "1f", "2/3", "1/3", 0.5], ["O", "6l", -0.0009, 0.397, 0.6818]], "relaxed_in": "r²SCAN+U (U = 2.3 eV on Co)", "starting_structure": "a guess, made by putting other elements into another crystal's structure, with its cell estimated from like compounds, by learned potentials and a fit to DFT's volumes"}, "values": {"refractive_index_at_long_wavelengths": 2.45, "electronic_permittivity": 5.99, "refractive_index_at_589_nm": 2.81, "refractive_index_at_589_nm_by_polarisation": {"across c": 2.9, "along c": 2.61}, "birefringence_at_long_wavelengths": 0.257, "birefringence_at_589_nm": 0.352, "abbe_number": null, "onset_of_direct_absorption_at_1_per_μm_eV": 1.95, "onset_above_band_gap_eV": 0.13, "onset_of_direct_absorption_at_10_per_μm_eV": 2.79, "direct_absorption_at_589_nm_per_μm": 2.8, "efficiency_of_an_ideal_solar_cell_0.5_μm_thick_by_direct_absorption_percent": 19.7}, "ground_state": {"method": "r²SCAN+U", "program": "dft", "energy_above_hull_meV_per_atom": 12, "magnetic_order": "antiferromagnetic"}, "notes_on_the_results": {"notes": ["The shift to HSE06's gap, of 1.06 eV, is probably set by d or f levels. It would then be false for the other transitions, and this spectrum far from the real one.", "Every transition is moved up by 1.06 eV, which makes the least direct gap 1.95 eV, as in HSE06. The band gap in HSE06 is 1.83 eV, and without phonons nothing is absorbed between the two.", "The transition across r²SCAN+U's least direct gap is weak: its Kane energy 2|p|²/m is 0.01 eV, as a mean over polarisations (0.02 across c and 0.00 along c). No transition at that point up to 3.0 eV higher has a mean Kane energy of 1 eV.", "The polarisations' onsets lie close together: their spread, from where one reaches 1 per μm to where all do, is 0.02 eV.", "Up to 9 eV, the mean ε₂, smoothed by 0.1 eV, has peaks of 1.1 at 2.2 eV, 9.3 at 3.1 eV, 5.0 at 4.3 eV and 4.8 at 5.1 eV.", "Light of 589 nm lies above the direct gap, so the index there is the real part of a complex one, which we haven't tested and which can change fast with the wavelength. The mean index rises by 0.2251 from 656 to 486 nm, for an Abbe number of 8.1, which doesn't count, since the crystal absorbs at or near those wavelengths.", "Sunlight (AM1.5G) offers 18.9 mA/cm² above the band gap of 1.83 eV, of which a film 500 nm thick on a mirror, with no reflection at its front, absorbs 14.1 by direct transitions. With only the radiative loss of a perfect absorber with that gap, a film's efficiency would be 19.7%. That is as uncertain as the absorption near the edge.", "The shift exceeds the gap that it corrects, so the strength of the absorption near the edge is uncertain. Where that absorption is strong, the index is uncertain too, even at long wavelengths. In a magnet one shift for all transitions is crude, and those within an ion's own shell, which colour many such crystals, are missing. If p, d or f levels of Os form a band edge, spin–orbit coupling mixes them, which can brighten a weak or forbidden transition, though not one that parity forbids.", "The order of its spins splits polarisations that the given structure makes alike, so the spread of the onsets is unsure, and the birefringence may owe something to that order.", "HSE06 can hold up moments and open a false gap in a compound of a 4d or 5d metal that is really a metal, as many ruthenates and molybdates are.", "If this gap lies between the filled and the empty d levels of Co, HSE06 may overstate it, since in pyrite it sets such levels over 1 eV farther apart than GW does (Zhang and Jiang, 2021, Front. Chem. 9, 747972). The onsets would then be too high, and the index too low.", "The remaining notes are on the crystal's structure and ground state.", "The crystal has moments on Os, which has no U, and in our tests on such compounds the gap in r²SCAN+U was typically a third of HSE06's."]}, "run_times": {"this_property": ["HSE06 single point with band energies (18 atoms, 32 k-points, bands at 3 k-points, spin-polarised): 1.8 min on 32 vCPUs (Intel Xeon).", "r²SCAN+U single point with independent-particle optics, 2 runs (18 atoms, 256 k-points, spin-polarised): 99 s (1 k-point for the optics, 54 empty bands) and 3.0 h (86 empty bands, k·p interpolation between the k-points) on 16 vCPUs (Intel Xeon).", "Together these used 49 vCPU-hours."]}}